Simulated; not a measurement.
{"formula": "Sc4V2Zn3C3", "space_group": "C2/c", "property": "relaxed structure and formation energy", "method": {"name": "r²SCAN", "program": "dft", "known_error": "On alloys and other crystals with few anions or none in our tests, it missed measured formation enthalpies by 0.05 eV per atom and volumes by 1.5% on average. Its competing phases and elements may have used any of our builds. Put on one zero, their energies agreed within 0.13 meV per atom in nine of ten, but about one magnetic run in fifty ended in another state."}, "notes": ["A learned potential took the relaxation's first steps, and DFT finished it. No distortion of lower symmetry was looked for, except any that an order of spins or orbitals brings, so the crystal may be unstable against one.", "The hull is built from a list of measured and predicted phases of these elements, in the same method. Most of those were relaxed by a learned potential and then loosely by DFT, which in a few left the potential's cell as it was.", "In our tests the cohesive energies of 22 transition metals missed by 0.4 eV per atom on average, and a compound carries its elements' errors in proportion.", "The states at the Fermi level are averaged over about 0.1 eV.", "A label such as Sc1 counts that element's sites, in the structure's order.", "Our list of phases has no other structure of this formula, so none was compared."], "values": {"formation_energy_eV_per_atom": -0.501, "energy_above_hull_meV_per_atom": 92, "cohesive_energy_eV_per_atom": 4.89, "band_gap_eV": 0.0, "states_at_fermi_level_per_eV_per_atom": 0.48, "unenhanced_sommerfeld_coefficient_mJ_per_K2_per_mol_of_atoms": 1.12, "density_g_per_cm3": 4.81, "volume_Å3_per_atom": 14.79, "magnetic_order": "none", "dimensions_of_bonding": 3, "is_polar": false, "nearest_neighbours_Å": {"V–C": 1.97, "Sc–C": 2.3, "Zn–Zn": 2.46}, "neighbours": {"Sc1 and Sc2": "3 C at 2.30 to 2.33 Å, 3 Zn at 2.85 to 3.00 Å, 4 V at 2.93 to 3.35 Å and 5 Sc at 3.13 to 3.32 Å", "V": "3 C (1 at 1.97, 1 at 1.98 and 1 at 1.99 Å), 1 V at 2.71 Å, 3 Zn (2 at 2.81 and 1 at 2.86 Å) and 8 Sc at 2.93 to 3.35 Å", "Zn1 and Zn2": "2 Zn at 2.46 to 2.48 Å (59 to 60° apart), 2 V at 2.81 to 2.86 Å and 4 Sc at 2.85 to 3.00 Å", "C1": "2 V at 1.99 Å (180° apart) and 4 Sc at 2.30 Å [CV₂Sc₄ octahedron, angles 86 to 94°]", "C2": "2 V at 1.97 and 1.98 Å (87° apart) and 4 Sc (1 at 2.31, 2 at 2.32 and 1 at 2.33 Å) [CV₂Sc₄ octahedron, angles 85 to 103°]"}, "lowest_mixture_of_other_formulas": [{"formula": "Sc3Zn3C", "space_group": "Fd-3m", "share_of_atoms": 0.583, "formation_energy_eV_per_atom": -0.561, "structure_is_from": "Alexandria"}, {"formula": "Sc2V2C3", "space_group": "C2/m", "share_of_atoms": 0.292, "formation_energy_eV_per_atom": -0.665, "structure_is_from": "Alexandria"}, {"formula": "V2C", "space_group": "Pnma", "share_of_atoms": 0.125, "formation_energy_eV_per_atom": -0.572, "structure_is_by_analogy": true}], "energy_above_that_mixture_meV_per_atom": 92}, "structure": {"cell": {"a": 9.565, "b": 5.528, "c": 13.874, "beta": 104.52}, "sites": [["Sc", "8f", 0.1196, 0.0697, 0.0989], ["Sc", "8f", 0.2071, 0.0899, 0.4013], ["V", "8f", 0.0656, 0.4095, 0.9316], ["Zn", "4e", 0, 0.8429, 0.25], ["Zn", "8f", 0.1278, 0.4534, 0.2478], ["C", "4c", 0.25, 0.25, 0], ["C", "8f", 0.0748, 0.2754, 0.5003]], "relaxed_in": "r²SCAN", "before_relaxation": {"source": "a calculated one from the Open Quantum Materials Database", "space_group": "C2/c", "cell": {"a": 9.576, "b": 5.532, "c": 14.023, "beta": 104.41}, "sites": [["Sc", "8f", 0.1191, 0.0703, 0.0972], ["Sc", "8f", 0.2079, 0.0896, 0.4029], ["V", "8f", 0.0653, 0.4098, 0.932], ["Zn", "4e", 0, 0.8473, 0.25], ["Zn", "8f", 0.1302, 0.4507, 0.2474], ["C", "4c", 0.25, 0.25, 0], ["C", "8f", 0.0755, 0.2735, 0.5001]]}}, "notes_on_the_results": {"notes": ["Through its 3 C, each Sc shares edges with 2 Sc and 1 V, and corners with 5 Sc (Sc–C–Sc 85 to 180°) and 4 V. Through its 3 C, V shares edges with 2 Sc and 1 V, and corners with 8 Sc and 1 V (V–C–V 180°). That count leaves out Zn.", "The formation energy is relative to hcp Sc (ferromagnetic in r²SCAN, unlike the real metal; the moments lower that metal by about 40 meV per Sc atom), bcc V, hcp Zn and graphite.", "The V₂C in the mixture lies 9 meV per atom below a measured form, which is in space group Pbcn (COD 1533881).", "No lower state came from starting with parallel or opposed spins."]}, "run_times": {"relaxation_and_ground_state": ["The learned potential PET-OMat, first guess at the structure, which DFT may not use (24 atoms): 12 s on 4 vCPUs (Intel Xeon).", "r²SCAN single point, 13 runs: from 5 s (24 atoms, 90 k-points, light settings) to 86 s (48 atoms, 60 k-points, spin-polarised, light settings) on 16 vCPUs, summing to 5.7 min.", "r²SCAN relaxation (24 atoms, 120 k-points, 6 steps): 48 s on 16 vCPUs (Intel Xeon).", "r²SCAN single point with band energies (24 atoms, 144 k-points, bands at 164 k-points): 20 s on 16 vCPUs (AMD EPYC).", "Together these used 1.8 vCPU-hours."]}}